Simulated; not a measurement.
{"formula": "V3Mo2B6", "space_group": "Cmmm", "property": "optical response and colour of a metal", "method": {"name": "r²SCAN", "program": "dft", "known_error": "In our tests on 21 metals, its reflectance near 633 nm missed the measured one by 4 percentage points in the median, but by 19 to 28 in copper, TiN and AuAl₂, and in an earlier test by 38 in VN."}, "notes": ["The spectrum is that of independent particles, without local fields or spin–orbit coupling. The free electrons' damping isn't calculated, but taken as 0.1 eV. The transitions between bands are smeared by 0.1 eV, and their lifetimes, which would smooth peaks and dips, are left out.", "A reflectance is a flat surface's at normal incidence, and the colour is that of its mirror reflection in daylight. They and ε are means over polarisations. The film is free-standing and has that mean ε, and the sunlight is AM1.5G. The sphere is far smaller than the wavelength, and a value for a range is a mean over photon energy.", "The lowest plasmon is taken as the first energy at which ε₁ rises through zero with an ε₂ under 2, or under 5 if that zero is sharp."], "values": {"unscreened_plasma_energy_of_free_electrons_eV": 4.66, "least_unscreened_plasma_energy_over_polarisations_eV": 4.14, "polarisation_of_plasmon_and_onset": "along c", "lowest_plasmon_eV": null, "interband_onset_eV": null, "reflectance_percent": {"450 nm": 47, "550 nm": 50, "633 nm": 55, "650 nm": 55}, "permittivity_at_633_nm": {"ε1": -1.6, "ε2": 19}, "interband_ε2": {"0.5 eV": 90, "0.75 eV": 51, "1 eV": 38, "1.25 eV": 31, "1.5 eV": 24, "2 eV": 18, "3 eV": 15, "5 eV": 13}, "plasmonic_quality_−ε1/ε2_at_633_nm": 0.08, "colour_CIELAB": {"L*": 77, "a*": 1, "b*": 3, "C*": 3}, "sunlight_absorbed_by_an_opaque_piece_percent": 40, "daylight_through_a_10_nm_film_percent": 25, "width_of_hyperbolic_range_eV": 0.0, "absorption_of_a_small_sphere_in_water_um2_per_um3": {"400 to 700 nm": 14, "700 to 1350 nm": 5.0}, "mean_interband_ε2_from_800_to_2500_nm": 43}, "structure": {"cell": {"a": 3.018, "b": 21.65, "c": 3.079}, "sites": [["V", "2a", 0, 0, 0], ["V", "4j", 0, 0.1963, 0.5], ["Mo", "4i", 0, 0.3824, 0], ["B", "4i", 0, 0.2729, 0], ["B", "4j", 0, 0.0831, 0.5], ["B", "4j", 0, 0.4604, 0.5]], "relaxed_in": "r²SCAN", "starting_structure": "a calculated one, made by putting other elements into a structure from the Materials Project or the Crystallography Open Database and relaxing it with the learned potential PET-OMat"}, "ground_state": {"method": "r²SCAN", "program": "dft", "energy_above_hull_meV_per_atom": 19, "magnetic_order": "none"}, "notes_on_the_results": {"notes": ["The free electrons' plasma energy is 4.66 eV (4.9 along a, 4.1 along b and 4.9 along c). The plasmon is given for light polarised along c, where the crystal conducts best. That polarisation's ε₁ first rises through zero at 1.95 eV, but with an ε₂ of 22 that is too damped to count as a plasmon. That polarisation has no plasmon up to 24 eV.", "For light polarised along c, the ε₂ of the transitions between bands is already over 1 at 0.3 eV, the lowest energy that is looked at, so no onset is given.", "At 633 nm, by axis, ε is −5.4 + 18i along a, 0.63 + 16i along b and 0.04 + 22i along c. Depending on the polarisation, it reflects 58% along a, 50% along b and 55% along c, a contrast of 8 points.", "The absorption of a small sphere of it in water has no strong, clear peak between 0.5 and 5 eV, but rises to 41 μm² per μm³ by 5 eV. The sphere's plasmon needs ε₁ near −3.5 and a small ε₂.", "From 4.39 eV to 5.04 eV, ε₁ is negative for one polarisation and positive for another, and that is the widest of several such stretches. But to count as hyperbolic it has to be larger in size than ε₂ in both, and no such range is 0.05 eV wide. Within that stretch it comes nearest at 4.50 eV, where ε is 3.0 + 17i along a, 1.3 + 12i along b and −3.1 + 19i along c."]}, "run_times": {"this_property": ["r²SCAN single point with independent-particle optics (11 atoms, 630 k-points, 315-point k-mesh for the optics, 106 bands, k·p interpolation between the k-points): 94 s on 4 vCPUs (AMD EPYC)."]}}